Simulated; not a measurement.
{"formula": "As2Se3", "space_group": "P2_1/c", "property": "one free layer's structure and bands, and the energy to peel it off the crystal", "method": {"name": "r²SCAN+rVV10, with HSE06 for the gap that is marked so", "program": "dft", "known_error": "In our tests its exfoliation energies lay within the wide scatter of measurements for three crystals and 35% under the one measurement for a fourth, the gaps of 11 monolayers were on average a fifth narrower than tunnelling spectra give on a substrate (which itself narrows them), and the ionisation energies of three dichalcogenides were within 0.15 eV of the usual values on a substrate, so that with the narrow gaps their affinities came out 0.4 to 0.6 eV too large, while wide-gap BN's ionisation energy was 1.5 eV too small. Those tests were all without HSE06."}, "notes": ["Here k is in the reciprocal vectors of the layer's cell.", "The layer's values leave out spin–orbit coupling.", "The shortest contact between the crystal's layers is Se–Se.", "The layer was relaxed with about 14 Å of vacuum between its images, keeping its symmetry, and wasn't tested for distortions or unstable vibrations. Its cell is converged to about 0.3% by its stress, with any steps made between relaxations in fixed cells.", "The space group and the ground state are the bulk crystal's, as are the sizes of the errors in the later notes, though their warnings about the method hold for the layer too.", "The remaining notes are on the crystal's structure and ground state.", "The gap in r²SCAN+rVV10 is typically 20 to 30% too narrow, by our tests."], "caution": "Some of these results are doubtful; see the notes after them.", "values": {"exfoliation_energy_meV_per_Å2": 19.9, "exfoliation_energy_meV_per_atom": 104, "layer_band_gap_eV": 2.04, "layer_gap_is_direct": false, "layer_least_direct_gap_eV": 2.24, "layer_valence_top_at": "a point near k = (0.23, 0.06)", "layer_conduction_bottom_at": "Γ", "layer_band_gap_hse06_eV": 2.58, "layer_ionisation_energy_eV": 5.68, "layer_electron_affinity_eV": 3.64, "layer_magnetic_order": "none", "layer_thickness_between_outermost_nuclei_Å": 2.84, "layer_strain_when_freed_percent": {"least": -1.3, "greatest": 3.0}, "layer_spacing_in_the_crystal_Å": 5.0, "shortest_contact_between_layers_Å": 3.37}, "structure": {"free_layer": {"layer_group_in_its_standard_setting": "pm2_1n", "cell": {"a": 4.454, "b": 11.936, "gamma": 90.0}, "columns": ["element", "x", "y", "height_Å"], "atoms": [["As", 0.1194, 0.36, -0.678], ["As", 0.1194, 0.64, -0.678], ["As", 0.6194, 0.14, 0.678], ["As", 0.6194, 0.86, 0.678], ["Se", 0.4636, 0.2159, -1.419], ["Se", 0.4636, 0.7841, -1.419], ["Se", 0.9361, 0.0, -0.384], ["Se", 0.436, 0.5, 0.384], ["Se", 0.9636, 0.2841, 1.419], ["Se", 0.9636, 0.7159, 1.419]], "relaxed_in": "r²SCAN+rVV10"}, "bulk_crystal": {"cell": {"a": 4.327, "b": 10.003, "c": 12.799, "beta": 109.23}, "sites": [["As", "4e", 0.1073, 0.1756, 0.4892], ["As", "4e", 0.3739, 0.1972, 0.7646], ["Se", "4e", 0.1292, 0.6195, 0.5972], ["Se", "4e", 0.3163, 0.0914, 0.3468], ["Se", "4e", 0.441, 0.7022, 0.3782]], "relaxed_in": "r²SCAN+rVV10", "starting_structure": "a measured one from the Crystallography Open Database"}}, "ground_state": {"method": "r²SCAN+rVV10", "program": "dft", "energy_above_hull_meV_per_atom": 0, "magnetic_order": "none"}, "notes_on_the_results": {"notes": ["Where the edges lie is less sure than the gap, since other valleys may come close.", "In HSE06, by the DFT code, at the same positions and without spin–orbit coupling, the layer's gap is 2.58 eV, indirect by 0.23 eV. The crystal's gap in HSE06 is 2.00 eV."]}, "run_times": {"this_property": ["r²SCAN+rVV10 single point, 10 runs (20 atoms, 36 k-points): 8 to 38 s each on 16 vCPUs, summing to 3.8 min.", "r²SCAN+rVV10 single point, 2 runs (10 atoms, cell with vacuum): 27 s (12 k-points) and 32 s (10 k-points) on 4 vCPUs (AMD EPYC).", "r²SCAN+rVV10 relaxation in a fixed cell, 6 runs (10 atoms, 12 k-points, cell with vacuum): from 43 s (5 steps) to 2.3 min (4 steps) on 16 vCPUs (AMD EPYC), summing to 7.4 min.", "r²SCAN+rVV10 single point with band energies, 2 runs (10 atoms, 10 k-points, cell with vacuum): 22 s (bands at 33 k-points) and 28 s (bands at 17 k-points) on 16 vCPUs.", "HSE06 single point with band energies, 2 runs: 3.0 min (10 atoms, 6 k-points, bands at 3 k-points, cell with vacuum) and 8.3 min (20 atoms, 45 k-points, bands at 4 k-points) on 32 vCPUs (AMD EPYC).", "Together these used 9.4 vCPU-hours."]}}